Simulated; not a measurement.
{"formula": "Cu3TiTe4", "space_group": "P-43m", "property": "Bader charges", "method": {"name": "r²SCAN+rVV10, with Bader's analysis of the density", "program": "our DFT code", "known_error": "In our tests on over 100 crystals, our DFT code's and VASP's mean charges of an element differed by 0.01 e in the median, and by about 0.3 e at most, in perchlorates, where our DFT code's match a calculation with all the electrons."}, "notes": ["A Bader charge is not an oxidation state: in a salt it's usually smaller, and in an alloy it also counts how the atoms share the space.", "Our own script averages the atoms' charges, and gives any maximum of the density on a bond between two like atoms of a non-metal or metalloid to those atoms.", "Electrons between the atoms, as in an electride, count as an atom's unless the density has a maximum there.", "The values leave out spin–orbit coupling."], "values": {"mean_charges_e": {"Cu": 0.12, "Ti": 1.46, "Te": -0.46}, "mean_basin_volumes_Å3": {"Cu": 16.1, "Ti": 11.2, "Te": 35.4}}, "structure": {"cell": {"a": 5.859}, "sites": [["Cu", "3c", 0, 0.5, 0.5], ["Ti", "1b", 0.5, 0.5, 0.5], ["Te", "4e", 0.2394, 0.2394, 0.2394]], "relaxed_in": "r²SCAN+rVV10", "starting_structure": "a calculated one, made by putting other elements into a structure from the Materials Project or the Crystallography Open Database and relaxing it with the learned potential PET-OMat"}, "ground_state": {"method": "r²SCAN+rVV10", "program": "our DFT code", "energy_above_hull_meV_per_atom": 10, "magnetic_order": "none"}, "run_times": {"this_property": ["Our DFT code, r²SCAN+rVV10 single point with Bader charges (8 atoms, 500 k-points): 25 s on 4 vCPUs (AMD EPYC)."]}}